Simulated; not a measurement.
{"formula": "FePt", "space_group": "P4/mmm", "property": "relaxed structure and ground state", "method": {"name": "PBEsol", "program": "dft", "in_general": "The crystal is relaxed with density functional theory in a plane-wave PAW code, using PBEsol, a GGA functional, with spin. DFT starts from a learned potential's guess (PET-MAD or PET-OMat) where that lies near the starting structure, and from the starting structure too where the guess goes far. A few collinear magnetic orders are tried wherever a moment survives, and the relaxation keeps the starting symmetry unless such an order lowers it. All this is at 0 K, for perfectly ordered crystals, without zero-point energy, spin–orbit coupling, a Hubbard U or long-range dispersion forces."}, "values": {"volume_Å3_per_atom": 13.34, "density_g_per_cm3": 15.61, "formation_energy_eV_per_atom": -0.19, "band_gap_eV": 0.0, "magnetic_order": "antiferromagnetic", "net_spin_moment_μB_per_formula_unit": 0.0, "largest_atomic_spin_moment_μB": 2.89}, "structure": {"cell": {"a": 2.713, "c": 3.626}, "sites": [["Fe", "1a", 0, 0, 0], ["Pt", "1d", 0.5, 0.5, 0.5]], "relaxed_in": "PBEsol", "starting_structure": "a measured one from the Crystallography Open Database", "before_relaxation": {"space_group": "P4/mmm", "cell": {"a": 2.722, "c": 3.7}, "sites": [["Fe", "1a", 0, 0, 0], ["Pt", "1d", 0.5, 0.5, 0.5]]}}, "measured": ["Measured at an unlisted temperature: a = 2.722 Å and c = 3.700 Å (Yuasa et al., Journal of the Physical Society of Japan 63, 3129, 1994; COD 1540807). The relaxed volume is 2.6% smaller."], "notes_on_the_results": {"notes": ["Relaxed FePt: space group P4/mmm, 2 atoms in the primitive cell, 13.34 Å³ per atom, 15.61 g/cm³", "Neighbours: Fe has 8 Pt at 2.64 Å and 4 Fe at 2.71 Å [cuboctahedron]. Pt has 8 Fe at 2.64 Å and 4 Pt at 2.71 Å [cuboctahedron].", "Formation energy: −0.190 eV per atom, from hcp Fe (space group P6_3/mmc, antiferromagnetic in PBEsol, unlike the real metal; PBEsol puts this form 37 meV per atom lower than bcc Fe) and fcc Pt (space group Fm-3m).", "Magnetism: antiferromagnetic, with no net moment. Spins are parallel out to 2.71 Å, and opposed in all of the Fe–Fe pairs at 3.63 Å and in none at 3.84 Å. The spins form alternating (001) layers, 3.6 Å apart. The moments within atomic spheres, whose radii are about 0.4 of each atom's shortest bond and so grow with it, are Fe ±2.89 μB.", "This is the lowest state found from 11 collinear starts. On the structure relaxed from parallel spins, rougher runs with fewer k-points give the states these energies in meV per Fe, by the share of Fe–Fe pairs that are opposed: this order (none at 2.69 Å, all at 3.72 Å and none at 3.80 Å), −1.5; parallel, 0; none at 2.69 Å, half at 3.72 Å and none at 3.80 Å, +1.5; half at 2.69 Å, none at 3.72 Å and all at 3.80 Å, +10.9; all at 2.69 Å, all at 3.72 Å and none at 3.80 Å, +52. With each relaxed and with the full k-points, this state lies 11.3 meV per Fe below parallel spins. The list leaves out further states, from +28 up.", "Band gap (PBEsol): none, so it is a metal. The density of states at the Fermi level, averaged over about 0.1 eV, is 0.75 per eV per atom."]}, "run_times": {"this_calculation": ["PBEsol single point, 15 runs: from 2 s (2 atoms, 1,936 k-points, light settings) to 27 s (8 atoms, 504 k-points, spin-polarised, light settings) on 4 vCPUs (Intel Xeon), summing to 2.8 min.", "PBEsol relaxation, 4 runs (spin-polarised): from 43 s (4 atoms, 726 k-points, 5 steps) to 71 s (2 atoms, 3,042 k-points, 5 steps) on 4 vCPUs (Intel Xeon), summing to 3.6 min.", "PBEsol relaxation (4 atoms, 3,888 k-points, spin-polarised, 5 steps): 37 s on 16 vCPUs (Intel Xeon).", "PBEsol single point with band energies (4 atoms, 3,888 k-points, bands at 355 k-points, spin-polarised): 38 s on 4 vCPUs (Intel Xeon).", "Together these used 38 vCPU-minutes."]}}